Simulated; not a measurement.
{"formula": "RbHg2F8", "space_group": "P-1", "property": "band gap", "method": {"name": "HSE06, without phonons or spin–orbit coupling", "program": "dft", "known_error": "In our tests HSE06 left no gap in two magnets that are measured to have one of about 1 eV or more."}, "notes": ["The calculation keeps the crystal's symmetry, so it could miss a gap that needs orbitals or charges to order, or atoms to pair.", "The remaining notes are on the crystal's structure and ground state.", "Without a U, r²SCAN can turn an insulating oxide or halide with moments into a metal.", "r²SCAN can give a metal moments that are too large, or that the real one lacks, and can choose the wrong order."], "caution": "The crystal's structure or ground state is in some doubt; see the notes after the results.", "structure": {"cell": {"a": 4.486, "b": 6.557, "c": 6.754, "alpha": 61.72, "beta": 86.75, "gamma": 85.52}, "sites": [["Rb", "1a", 0, 0, 0], ["Hg", "2i", 0.425, 0.3363, 0.3121], ["F", "2i", 0.0647, 0.2694, 0.508], ["F", "2i", 0.2215, 0.5997, 0.8959], ["F", "2i", 0.4028, 0.0417, 0.2959], ["F", "2i", 0.4435, 0.6528, 0.2804]], "relaxed_in": "r²SCAN", "starting_structure": "a guess, made by putting other elements into another crystal's structure, and relaxing or resizing it with learned potentials"}, "values": {"band_gap_eV": 0.0, "sizes_of_the_largest_moments_within_atomic_spheres_μB": {"Hg": 0.18, "F": 0.1}}, "ground_state": {"method": "r²SCAN", "program": "dft", "energy_above_hull_meV_per_atom": 0, "band_gap_eV": 0.0, "band_gap_with_spin_orbit_eV": 0.0, "magnetic_order": "antiferromagnetic", "kind_of_order_is_decided_in_this_method": false}, "notes_on_the_results": {"notes": ["The remaining notes are on the crystal's structure and ground state.", "The crystal's relaxation began in space group P1 with 11 atoms in the primitive cell, and ended within 0.03 Å of the higher symmetry of space group P-1.", "Learned potentials relaxed some other structures of this formula and put them higher, and DFT didn't calculate them, so one may still be lower.", "The magnetic order is undecided, since the lowest states are too close to rank with confidence.", "The ground state's Fermi level lies about 0.3 eV above a gap of about 1.2 eV, with 2 electrons between them for every 22 atoms."]}, "run_times": {"this_property": ["HSE06 single point with band energies (22 atoms, 40 k-points, bands at 7 k-points, spin-polarised): 1.8 min on 32 vCPUs (Intel Xeon)."]}}